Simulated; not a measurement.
{"formula": "C36H34CoN2O6", "space_group": "P-1", "property": "magnetic ground state among collinear orders", "method": {"name": "r²SCAN+rVV10", "program": "dft", "known_error": "On insulators without a U in our tests, it told rightly whether a magnet has a net moment or is an antiferromagnet in 124 of 135, missed measured ordered moments by 0.4 μB on average, and gave an order to 9 of 22 that really have none. Its competing phases and elements may have used any of our builds. Put on one zero, their energies agreed within 0.13 meV per atom in nine of ten, but about one magnetic run in fifty ended in another state."}, "notes": ["The moments are spins alone, and a site's is that within a sphere whose radius is about 0.4 of its atom's shortest bond.", "A label such as O1 counts that element's sites, in the structure's order.", "Without a U, the gap in r²SCAN+rVV10 of a compound with moments on an open d shell can be several times too narrow."], "caution": "Some of these results are doubtful; see the notes after them.", "structure": {"cell": {"a": 6.096, "b": 7.255, "c": 17.201, "alpha": 97.83, "beta": 96.34, "gamma": 95.22}, "sites": [["N", "2i", 0.3936, 0.399, 0.913], ["H", "2i", 0.0253, 0.9052, 0.2561], ["H", "2i", 0.0216, 0.7029, 0.5193], ["H", "2i", 0.0323, 0.3482, 0.2359], ["H", "2i", 0.1492, 0.5662, 0.9471], ["H", "2i", 0.1988, 0.5611, 0.8472], ["H", "2i", 0.1849, 0.7248, 0.6778], ["H", "2i", 0.2276, 0.5406, 0.3586], ["H", "2i", 0.2816, 0.3159, 0.7195], ["H", "2i", 0.2795, 0.4837, 0.0865], ["H", "2i", 0.3322, 0.0269, 0.3629], ["H", "2i", 0.3247, 0.9252, 0.4955], ["H", "2i", 0.3225, 0.7321, 0.1067], ["H", "2i", 0.3258, 0.3331, 0.4639], ["H", "2i", 0.3939, 0.6894, 0.9231], ["H", "2i", 0.4026, 0.1333, 0.9393], ["H", "2i", 0.3782, 0.9107, 0.8019], ["H", "2i", 0.4119, 0.5946, 0.1803], ["Co", "1a", 0, 0, 0], ["C", "2i", 0.0247, 0.8612, 0.3139], ["C", "2i", 0.0195, 0.7487, 0.4619], ["C", "2i", 0.1479, 0.2641, 0.6724], ["C", "2i", 0.1551, 0.3221, 0.5979], ["C", "2i", 0.1962, 0.9306, 0.3741], ["C", "2i", 0.1962, 0.1147, 0.1319], ["C", "2i", 0.1922, 0.8734, 0.448], ["C", "2i", 0.2027, 0.3316, 0.2562], ["C", "2i", 0.2768, 0.5634, 0.9077], ["C", "2i", 0.3132, 0.207, 0.2096], ["C", "2i", 0.302, 0.2511, 0.9397], ["C", "2i", 0.3119, 0.4388, 0.3244], ["C", "2i", 0.3436, 0.4487, 0.5833], ["C", "2i", 0.3567, 0.7083, 0.6969], ["C", "2i", 0.3927, 0.6036, 0.117], ["C", "2i", 0.4118, 0.44, 0.5103], ["C", "2i", 0.4644, 0.5769, 0.652], ["C", "2i", 0.4659, 0.815, 0.7658], ["O", "2i", 0.0093, 0.8719, 0.8843], ["O", "2i", 0.1159, 0.2449, 0.9641], ["O", "2i", 0.3013, 0.031, 0.0805]], "relaxed_in": "r²SCAN+rVV10", "starting_structure": "a measured one from the Crystallography Open Database"}, "values": {"magnetic_order": "ferromagnetic", "kind_of_order_is_decided_in_this_method": false, "net_moment_μB_per_formula_unit": 3.0, "magnetisation_T": 0.047, "site_moments_μB": {"Co": 2.57, "O1": 0.04, "O2": 0.03, "O3": 0.04}, "list_of_orders": [{"order": "spins opposed in all of the Co–Co pairs at 6.10 Å, none at 7.26 Å and all at 17.20 Å", "energy_meV_per_magnetic_atom": -0.1}, {"order": "spins opposed in all of the Co–Co pairs at 6.10 Å, none at 7.26 Å and none at 17.20 Å", "energy_meV_per_magnetic_atom": -0.1}, {"order": "spins opposed in all of the Co–Co pairs at 6.10 Å, all at 7.26 Å and all at 17.20 Å", "energy_meV_per_magnetic_atom": -0.1}, {"order": "spins opposed in all of the Co–Co pairs at 6.10 Å, all at 7.26 Å and none at 17.20 Å", "energy_meV_per_magnetic_atom": -0.1}, {"order": "parallel spins", "energy_meV_per_magnetic_atom": 0}]}, "ground_state": {"method": "r²SCAN+rVV10", "program": "dft", "energy_above_hull_meV_per_atom": 167}, "notes_on_the_results": {"notes": ["By their coarse meshes of k-points, the list's energies can be several meV off.", "The lowest orders that were compared lie within 1 meV per magnetic atom of each other, so in this method the crystal would order only below about 10 K, if at all, unless other pairs of spins couple more strongly.", "The magnetic order is undecided, since the lowest states are too close to rank with confidence. One of them has opposed spins and no net moment, and the values are for another.", "No state is clearly lower than this one, of those found from nine collinear starts. The list's distances and energies, per Co, are from rougher runs with fewer k-points, on the structure relaxed from parallel spins. With the full k-points, and relaxed only where that promised a gain, the best other state lies 0.1 meV per Co lower. That is so slight that parallel spins are shown by convention. The list leaves out further states, from 0.0 up.", "Other spin states of Co were relaxed from the one that is given, of a net 3 μB per Co, with any net moment held. They kept its symmetry, so another distortion could lower them. The state of 1 μB lies 357 meV per Co higher."]}}